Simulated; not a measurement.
{"formula": "CaCu2P2", "space_group": "I4/mmm", "property": "plasma frequency and Fermi velocity", "method": {"name": "r²SCAN", "program": "The DFT code and BoltzTraP2 26.3.1", "known_error": "In our tests on 28 metals, its plasma frequencies missed the measured ones by 13% in the median and were mostly too high, most of all in the magnets Fe and FeSn, at 1.7 and 2.6 times the measured."}, "notes": ["BoltzTraP2 interpolated the bands from 625 irreducible k-points. The sums over the Fermi surface are at 300 K, without spin–orbit coupling. The plasma frequency is Drude's, unscreened. All electrons are taken to have one mean free path λ, which isn't calculated. Correlations that make electrons heavier are left out."], "values": {"plasma_frequency_eV": 2.84, "rms_fermi_velocity_1e5_m_per_s": 4.54, "resistivity_times_mean_free_path_1e-16_ohm_m2": 30.9, "lowest_plasma_frequency_eV": 2.8, "highest_plasma_frequency_eV": 2.92, "resistivity_times_mean_free_path_along_best_axis_1e-16_ohm_m2": 26.4, "resistivity_times_mean_free_path_along_worst_axis_1e-16_ohm_m2": 33.8}, "structure": {"cell": {"a": 4.002, "c": 9.69}, "sites": [["Ca", "2a", 0, 0, 0], ["Cu", "4d", 0, 0.5, 0.25], ["P", "4e", 0, 0, 0.3812]], "relaxed_in": "r²SCAN", "starting_structure": "a calculated one from the Materials Project"}, "ground_state": {"method": "r²SCAN", "program": "dft", "energy_above_hull_meV_per_atom": 20, "magnetic_order": "none"}, "notes_on_the_results": {"notes": ["The plasma frequency is 2.80 eV in the ab plane and 2.92 along c, with a root mean square of 2.84.", "The resistivity times λ is 33.8 × 10⁻¹⁶ Ω m² in the ab plane and 26.4 along c, with a harmonic mean of 30.9."]}, "run_times": {"this_property": ["r²SCAN single point with band energies, 4 runs (5 atoms, 576 k-points): from 7 s (bands at 100 k-points) to 10 s (bands at 320 k-points) on 4 vCPUs (AMD EPYC), summing to 36 s.", "r²SCAN single point with band energies (5 atoms, 576 k-points, bands at 625 k-points): 8 s on 16 vCPUs (AMD EPYC).", "BoltzTraP2, band interpolation and Boltzmann transport, 3 runs (5 atoms, 3 bands): from 5 s (100 irreducible k-points) to 6 s (264 irreducible k-points) on 4 vCPUs (AMD EPYC), summing to 16 s.", "Together these used 5.6 vCPU-minutes."]}}